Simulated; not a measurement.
{"formula": "InCr2VO6", "space_group": "R3", "property": "magnetic ground state among collinear orders", "method": {"name": "r²SCAN+U (U = 1 eV on Cr and 1 eV on V)", "program": "dft", "known_error": "On oxides and halides with a U in our tests, it told rightly whether a magnet has a net moment or is an antiferromagnet in 158 of 184, missed measured ordered moments by 0.3 μB on average, and gave an order to 10 of 11 that really have none. Its competing phases and elements may have used one too. Put on one zero, their energies agreed within 0.13 meV per atom in nine of ten, but about one magnetic run in fifty ended in another state."}, "notes": ["The moments are spins alone, and a site's is that within a sphere whose radius is about 0.4 of its atom's shortest bond.", "A label such as Cr1 counts that element's sites, in the structure's order.", "In our tests on oxides, the gap in r²SCAN with a U missed measured ones by 0.5 eV on average, and was about as often too wide as too narrow."], "caution": "Some of these results are doubtful; see the notes after them.", "values": {"magnetic_order": "antiferromagnetic", "kind_of_order_is_decided_in_this_method": true, "net_moment_μB_per_formula_unit": 0.0, "site_moments_μB": {"Cr1": [2.41, -2.41], "Cr2": [2.45, -2.45], "V": [1.54, -1.54]}, "list_of_orders": [{"order": "the ground state's order (spins opposed in all of the Cr2–V pairs at 2.81 Å, all of the Cr1–V pairs at 3.01 Å, none of the Cr2–V pairs at 3.46 Å, all of the Cr1–Cr2 pairs at 3.71 Å and none at 3.80 Å)", "energy_meV_per_magnetic_atom": -3.5}, {"order": "spins opposed in none of the Cr2–V pairs at 2.81 Å, all of the Cr1–V pairs at 3.01 Å, none of the Cr2–V pairs at 3.46 Å, all of the Cr1–Cr2 pairs at 3.71 Å and all at 3.80 Å", "energy_meV_per_magnetic_atom": -1.9}, {"order": "spins opposed in all of the Cr2–V pairs at 2.81 Å, 2/3 of the Cr1–V pairs at 3.01 Å, 1/3 of the Cr2–V pairs at 3.46 Å, 1/3 of the Cr1–Cr2 pairs at 3.71 Å and 1/3 at 3.80 Å", "energy_meV_per_magnetic_atom": -0.1}, {"order": "parallel spins", "energy_meV_per_magnetic_atom": 0}, {"order": "Cr opposed to V (spins opposed in all of the Cr2–V pairs at 2.81 Å, all of the Cr1–V pairs at 3.01 Å, all of the Cr2–V pairs at 3.46 Å, none of the Cr1–Cr2 pairs at 3.71 Å and none at 3.80 Å)", "energy_meV_per_magnetic_atom": 3.0}]}, "structure": {"cell": {"a": 5.143, "c": 13.78}, "sites": [["In", "3a", 0, 0, 0], ["Cr", "3a", 0, 0, 0.2084], ["Cr", "3a", 0, 0, 0.7143], ["V", "3a", 0, 0, 0.5104], ["O", "9b", 0.0306, 0.3488, 0.7843], ["O", "9b", 0.0584, 0.6983, 0.2796]], "relaxed_in": "r²SCAN+U (U = 1 eV on Cr and 1 eV on V)", "starting_structure": "a calculated one from the Alexandria database"}, "ground_state": {"method": "r²SCAN+U", "program": "dft", "energy_above_hull_meV_per_atom": 40}, "notes_on_the_results": {"notes": ["By their coarse meshes of k-points, the list's energies can be several meV off.", "Spins are opposed in all of the Cr2–V pairs at 2.81 Å and in all of the Cr1–V pairs at 3.00 Å. The pairs that O bridges at over 140° are Cr–O–Cr at 3.80 Å (141°), all parallel.", "This is the lowest state found from 17 collinear starts. The list's distances and energies, per Cr or V atom, are from rougher runs with fewer k-points, on the structure relaxed from parallel spins. With the two compared states relaxed and with the full k-points, this state lies 4.8 meV per Cr or V atom below parallel spins. The list leaves out further states, from +0.4 up.", "The electrons with a U may settle in several states, and this is the lowest that a search found in this cell."]}}